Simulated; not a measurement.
{"formula": "CuPtWO6", "space_group": "Pc", "property": "band gap and magnetic moments under pressure", "method": {"name": "r²SCAN, from cells of slightly less and more volume with the shape and atoms relaxed, at 0 K", "program": "dft", "known_error": "In our tests of r²SCAN on nine mostly stiff crystals without moments, the gap's dE/d ln V was on average 1.0 eV from the measured one and its dE/dP 7 meV per GPa, though a soft crystal's error per GPa can be many times that, and those tests say nothing of a magnet's slopes."}, "notes": ["The slopes leave out spin–orbit coupling, which can change them.", "The remaining notes are on the crystal's structure and ground state.", "r²SCAN binds monovalent Cu in oxides too weakly against divalent Cu and the metal, by about 0.1 eV for each Cu atom in our test against measurement. So it makes Cu₂O unstable against CuO and Cu, though the real one is stable.", "r²SCAN can choose the wrong magnetic order, or give one to a crystal that really has none."], "caution": "The crystal's structure or ground state is in some doubt; see the notes after the results.", "structure": {"cell": {"a": 4.621, "b": 4.636, "c": 10.144, "beta": 115.64}, "sites": [["Cu", "2a", 0, 0.2492, 0], ["Pt", "2a", 0.327, 0.2639, 0.3313], ["W", "2a", 0.6672, 0.2405, 0.6696], ["O", "2a", 0.0218, 0.4287, 0.8265], ["O", "2a", 0.3203, 0.0577, 0.5046], ["O", "2a", 0.3798, 0.4722, 0.172], ["O", "2a", 0.6087, 0.029, 0.8116], ["O", "2a", 0.6977, 0.4315, 0.5063], ["O", "2a", 0.9665, 0.0673, 0.164]], "relaxed_in": "r²SCAN", "starting_structure": "a calculated one from the Alexandria database"}, "values": {"gap_slope_with_pressure_meV_per_GPa": -12.7, "gap_slope_with_log_volume_eV": 2.6, "least_direct_gap_slope_with_log_volume_eV": 2.55, "log_moment_slope_with_log_volume": -0.03, "hydrostatic_bulk_modulus_GPa": 205}, "ground_state": {"method": "r²SCAN", "program": "dft", "energy_above_hull_meV_per_atom": 71, "band_gap_eV": 0.59, "band_gap_with_spin_orbit_eV": 0.57, "magnetic_order": "antiferromagnetic"}, "notes_on_the_results": {"notes": ["With 2% less and more volume (steps of 0.02 in ln V), and the shape and atoms relaxed, in the same magnetic order, the pressure changes by +4.32 and −3.89 GPa, which is a bulk modulus of 205 GPa. Each 1% of volume changes a by 0.40%, b by 0.41% and c by 0.20%, and the angles too.", "The r²SCAN gap changes by −54 meV when squeezed and by +50 meV when stretched, so dE/d ln V is 2.60 eV and dE/dP is −12.7 meV per GPa.", "The least direct gap changes by −52 meV when squeezed and by +50 meV when stretched, so its dE/d ln V is 2.55 eV and its dE/dP is −12.4 meV per GPa.", "The integral of the spin density's size, which is 0.12 μB per atom, changes by +0.07% when squeezed and by −0.06% when stretched, so d ln m/d ln V is −0.03.", "The remaining notes are on the crystal's structure and ground state.", "The crystal's relaxation began in space group P4_2nm with 18 atoms in the primitive cell, and didn't keep that symmetry.", "Without a U, the gap in r²SCAN of a compound with moments on an open d shell can be several times too narrow."]}, "run_times": {"this_property": ["r²SCAN relaxation in a fixed cell, 7 runs (36 atoms, 96 k-points, spin-polarised): from 2.6 min (5 steps) to 9.4 min (8 steps) on 16 vCPUs, summing to 42 min.", "r²SCAN single point with band energies, 3 runs (36 atoms, 96 k-points, spin-polarised): from 88 s (bands at 47 k-points) to 1.8 min (bands at 79 k-points) on 16 vCPUs (Intel Xeon), summing to 4.8 min.", "Together these used 13 vCPU-hours."]}}